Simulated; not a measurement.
{"formula": "Sc2MgAg2", "space_group": "P4/mbm", "property": "electron–phonon coupling and superconductivity", "method": {"name": "An attempt at harmonic phonons and their coupling to the electrons by linear response in r²SCAN, without spin–orbit coupling", "program": "dft", "known_error": "In our tests, several metals that have been made had an imaginary phonon in PBEsol, and of the 48 that didn't, three had one in r²SCAN."}, "values": {"electron_phonon_coupling_lambda": null, "superconducting_temperature_K": null}, "structure": {"cell": {"a": 7.77, "c": 3.461}, "sites": [["Sc", "4g", 0.1638, 0.6638, 0], ["Mg", "2b", 0, 0, 0.5], ["Ag", "4h", 0.3681, 0.8681, 0.5]], "relaxed_in": "r²SCAN", "starting_structure": "a calculated one from the Alexandria database"}, "ground_state": {"method": "r²SCAN", "program": "dft", "energy_above_hull_meV_per_atom": 8, "magnetic_order": "none"}, "notes_on_the_results": {"notes": ["No value is given. In r²SCAN it has an imaginary harmonic phonon, of 3.9i meV at q = (0, 0, 0.5) in the reciprocal axes of the cell that is given. The crystal may distort, or be held by its atoms' own motion, or the functional may be wrong. A mode this small can also come from too few k-points. In that phonon, Ag has 62% of the atoms' mean square displacement and Sc 38%. That displacement is 62% along c and 38% in the plane of a and b. Of the mean square motion between Ag and its nearest neighbours (Mg, Sc and Ag), nearly all is across the bonds."]}, "run_times": {"this_property": ["r²SCAN single point, 2 runs (10 atoms): 4 s (63 k-points) and 10 s (448 k-points) on 4 vCPUs (AMD EPYC).", "r²SCAN relaxation (10 atoms, 192 k-points, 2 steps): 4 s on 16 vCPUs (AMD EPYC).", "r²SCAN DFPT electron–phonon coupling with its ground state, Boltzmann resistivity and Eliashberg equations, stopped early after an imaginary phonon (10 atoms, 216 k-points, 8-point q-mesh): 2.2 min on 60 vCPUs (Intel Xeon).", "Together these used 2.2 vCPU-hours."]}}